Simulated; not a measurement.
{"formula": "Rb2AgCl3", "space_group": "Pnma", "property": "band gap under pressure", "method": {"name": "r²SCAN+rVV10, from cells of slightly less and more volume with the shape and atoms relaxed, at 0 K", "program": "dft", "known_error": "In our tests of r²SCAN on nine mostly stiff crystals without moments, the gap's dE/d ln V was on average 1.0 eV from the measured one and its dE/dP 7 meV per GPa, though a soft crystal's error per GPa can be many times that."}, "notes": ["The remaining notes are on the crystal's structure and ground state.", "r²SCAN+rVV10 puts Cu's and Ag's filled d levels too high, so such a compound's gap is typically 1 to 2 eV too narrow, and can close."], "values": {"gap_slope_with_pressure_meV_per_GPa": 56.8, "gap_slope_with_log_volume_eV": -1.19, "least_direct_gap_slope_with_log_volume_eV": -1.19, "hydrostatic_bulk_modulus_GPa": 21.0}, "measured": ["Measured: bulk modulus 19.5 GPa (single crystal, 293 K, single-crystal X-ray diffraction in a diamond anvil cell)."], "structure": {"cell": {"a": 9.065, "b": 4.446, "c": 17.639}, "sites": [["Rb", "4c", 0.0723, 0.25, 0.2122], ["Rb", "4c", 0.2434, 0.25, 0.9584], ["Ag", "4c", 0.1231, 0.25, 0.6328], ["Cl", "4c", 0.0057, 0.25, 0.4023], ["Cl", "4c", 0.1925, 0.25, 0.7752], ["Cl", "4c", 0.3831, 0.25, 0.5732]], "relaxed_in": "r²SCAN+rVV10", "starting_structure": "a measured one from the Crystallography Open Database"}, "ground_state": {"method": "r²SCAN+rVV10", "program": "dft", "energy_above_hull_meV_per_atom": 0, "band_gap_eV": 3.49, "magnetic_order": "none"}, "notes_on_the_results": {"notes": ["With 2% less and more volume (steps of 0.02 in ln V), and the shape and atoms relaxed, the pressure changes by +0.44 and −0.40 GPa, which is a bulk modulus of 21.0 GPa. Each 1% of volume changes a by 0.38%, b by 0.26% and c by 0.35%.", "The r²SCAN+rVV10 gap changes by +24 meV when squeezed and by −23 meV when stretched, so dE/d ln V is −1.19 eV and dE/dP is 56.8 meV per GPa.", "The gap stays direct, so the least direct gap has nearly the same slope."]}, "run_times": {"this_property": ["r²SCAN+rVV10 relaxation in a fixed cell, 6 runs (24 atoms, 56 k-points): from 21 s (2 steps) to 35 s (4 steps) on 16 vCPUs (AMD EPYC), summing to 2.8 min.", "r²SCAN+rVV10 single point with band energies, 3 runs (24 atoms, bands at 36 k-points): from 14 s (12 k-points) to 19 s (16 k-points) on 16 vCPUs (AMD EPYC), summing to 49 s.", "Together these used 58 vCPU-minutes."]}}